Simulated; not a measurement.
{"material": "amorphous Ge₂Sb₂Se₅", "nominal_atomic_percent": {"Ge": 22.22, "Sb": 22.22, "Se": 55.56}, "how_its_cells_were_made": "A learned potential (a NEP) cooled 6 melts of about 99 atoms (starting temperature 1200 K) at 0.7 K/ps, under 0.3 GPa, and another, PET-MAD, annealed them. VASP, in r²SCAN+rVV10 without spin, then relaxed each glass's atoms and volume at 0 K. The melts were cooled under a load, which was chosen to bring six trial glasses near their measured densities. So fast a quench leaves more disorder than a real glass has, and the composition may really crystallise or unmix.", "cell": "Number 2 of 6. One cell's values scatter about the glass's.", "atoms_in_the_cell": {"Ge": 22, "Sb": 22, "Se": 55}, "structure": {"method": "A learned potential's quench, last relaxed in r²SCAN+rVV10 by our DFT code.", "cubic_cell_side_angstrom": 14.279, "positions_angstrom": {"Ge": [[3.85, 1.49, 12.98], [9.57, 12.36, 11.26], [6.63, 11.88, 0.47], [10.73, 3.66, 2.48], [7.11, 8.33, 13.28], [3.39, 12.26, 7.43], [2.88, 4.2, 5.28], [3.0, 13.21, 10.67], [1.59, 1.92, 12.01], [6.75, 4.63, 3.99], [2.32, 3.91, 2.77], [3.09, 10.55, 0.56], [2.27, 9.17, 4.01], [10.37, 2.61, 9.22], [8.29, 3.25, 2.59], [6.18, 2.49, 6.87], [4.21, 4.0, 10.23], [6.92, 6.43, 7.21], [4.59, 11.97, 3.7], [13.69, 7.5, 7.75], [1.37, 1.01, 8.28], [9.72, 10.34, 12.77]], "Sb": [[11.87, 12.67, 0.08], [4.76, 6.62, 10.45], [5.72, 7.1, 3.72], [11.98, 11.98, 5.35], [7.26, 10.22, 9.21], [8.24, 8.58, 4.22], [1.71, 8.5, 12.07], [8.84, 5.38, 13.71], [13.53, 7.24, 3.58], [12.53, 1.73, 6.33], [12.82, 4.92, 10.09], [9.51, 13.9, 1.92], [0.28, 9.92, 10.0], [13.7, 10.19, 2.11], [10.8, 5.89, 5.99], [4.49, 1.74, 1.33], [7.35, 13.9, 8.72], [10.3, 1.73, 13.04], [12.57, 4.11, 4.47], [1.37, 5.08, 13.61], [10.1, 13.12, 8.17], [1.53, 14.08, 4.6]], "Se": [[9.31, 8.16, 11.93], [8.74, 1.6, 10.58], [1.51, 7.1, 4.88], [9.9, 6.6, 3.67], [11.34, 10.82, 3.12], [10.27, 4.97, 9.54], [4.2, 13.87, 5.11], [5.15, 9.99, 13.82], [1.48, 2.13, 5.83], [11.33, 1.51, 1.42], [2.54, 8.53, 1.76], [7.88, 1.08, 3.42], [14.17, 2.91, 13.32], [0.81, 14.11, 11.04], [4.26, 4.33, 1.36], [1.38, 8.77, 7.92], [8.4, 8.25, 6.82], [13.91, 5.14, 7.66], [3.05, 11.01, 9.9], [0.62, 10.81, 4.36], [7.11, 6.04, 9.51], [4.85, 6.83, 6.19], [3.86, 0.17, 8.79], [12.54, 0.09, 4.28], [6.79, 11.62, 3.02], [1.25, 10.73, 13.33], [12.48, 8.06, 9.67], [6.43, 11.75, 7.32], [4.21, 13.43, 12.68], [4.22, 10.01, 5.06], [7.77, 7.06, 1.07], [12.11, 10.34, 13.18], [9.48, 12.37, 5.75], [12.31, 8.16, 5.87], [9.86, 10.65, 9.18], [9.94, 1.77, 7.01], [5.48, 2.53, 11.57], [7.89, 4.46, 6.18], [7.62, 3.23, 0.32], [0.49, 5.11, 1.78], [5.05, 2.96, 4.59], [11.19, 5.09, 0.63], [12.63, 2.26, 9.81], [14.03, 7.01, 12.97], [5.7, 6.28, 12.79], [4.35, 3.71, 7.87], [3.07, 12.51, 1.97], [0.85, 13.09, 7.12], [7.02, 12.34, 10.85], [8.54, 14.19, 13.73], [8.74, 10.56, 0.67], [14.1, 12.86, 1.23], [12.15, 0.03, 12.35], [1.85, 3.67, 10.4], [1.98, 1.59, 2.07]]}}, "density": {"method": "The volume that VASP's r²SCAN+rVV10 gave after the learned potential's quench.", "known_error": "It was about 4% under the measured density in 32 chalcogenide glasses and films.", "g_per_cm3": 4.92}, "thermal_conductivity": {"method": "Calculated by the harmonic theory of Allen and Feldman, in r²SCAN+rVV10 without spin, by our plane-wave PAW DFT code. That relaxed the cell's atoms again at its volume, to 0.003 eV/Å, and found its force constants by perturbation theory, at 300 eV and Γ. They were interpolated to 4×4×4 wavevectors, with the long-ranged forces of the Born charges. A mode's diffusivity sums its couplings to the others by the heat flux, and we gave that sum's delta function a Gaussian's standard deviation of 0.37 meV, which is four spacings of the lower half of the modes. The modes have Bose–Einstein statistics, and the structure is frozen at every temperature. Anharmonicity, the long free paths of sound waves, any electrons' heat and a film's interfaces are left out.", "known_error": "It usually reads low, and it failed its check on changes. For about 35 chalcogenide glasses and films at room temperature, it gave a median of about 0.75 of the measured value, and 0.6 to 1.15 for eight in ten. Most bulk selenides read about 0.7, as did Ge₂Sb₂Te₅, the best-measured film, while one laboratory's films and two Te-rich glasses mostly read high. It followed the changes among bulk Ge–Ga–Se glasses, but among like tellurides it did worse than assuming none. Other temperatures are unchecked, and many such glasses soften or crystallise below 600 K.", "at_300_k_w_per_m_k": 0.161, "along_x_y_and_z_at_300_k_w_per_m_k": [0.141, 0.163, 0.181], "by_temperature_w_per_m_k": {"100 K": 0.146, "150 K": 0.155, "200 K": 0.158, "250 K": 0.16, "300 K": 0.161, "400 K": 0.163, "500 K": 0.163, "600 K": 0.163}}, "dielectric_response": {"method": "Perturbation theory in r²SCAN+rVV10 by our DFT code, on one shifted k-point, with the ions' part from the harmonic modes at Γ. One soft mode can dominate that part in a cell.", "known_error": "These weren't checked against measurements, and defect levels in a quenched cell's gap can inflate them. In 99 chalcogenide cells the electronic constant was a median 6% above that of a method in VASP, and the static one 9%. In this cell, the program warned that the k-points may be too few for this response.", "electronic_dielectric_constant": 10.3, "static_dielectric_constant": 22.7, "mean_born_charges_e": {"Ge": 2.24, "Sb": 2.41, "Se": -1.86}}, "run_times": ["r²SCAN+rVV10 relaxation, perturbation theory with a field and Allen–Feldman sums in our DFT code (99 atoms): 944 s on 16 vCPUs (AMD EPYC)."]}